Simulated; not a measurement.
{"formula": "YPu3Te4", "space_group": "Cmmm", "property": "magnetic ground state among collinear orders", "method": {"name": "r²SCAN+rVV10", "program": "dft", "known_error": "On compounds of Ce, Yb and the actinides in our tests, it told rightly whether a magnet has a net moment or is an antiferromagnet in 29 of 41, and gave moments to 30 of 43 that have no magnetic order."}, "notes": ["The moments are spins alone, and a site's is that within a sphere whose radius is about 0.4 of its atom's shortest bond.", "A label such as Pu1 counts that element's sites, in the structure's order.", "The values with spin–orbit coupling rest on a further run, with no atom moved and the spins started along c. All the others leave it out. A small change in an actinide's spin doesn't show that the coupling matters little.", "The polarisation is averaged over about 0.1 eV.", "A partly filled 5f shell has several states in r²SCAN, and a calculation can end in one that is up to 0.1 eV per atom above the lowest, with another gap and another ranking of the magnetic orders. In our tests, r²SCAN's volumes for metals with moments on plutonium ran from 6% too small to 10% too large.", "The moments on plutonium are the spins alone, without the orbital moment, which opposes the spin and is usually as large or larger. The real moments on plutonium, and their order, may be quite different, and in many such metals they vanish. With five 5f electrons plutonium's real moment is about 1 μB at most, and with six it is zero, so a larger spin here doesn't mean a larger real moment.", "DFT can miss strong correlation in the 5f bands of plutonium, so the real states at the Fermi level may be quite different.", "r²SCAN+rVV10 can give a metal moments that are too large, or that the real one lacks, and can choose the wrong order."], "caution": "Some of these results are doubtful; see the notes after them.", "structure": {"cell": {"a": 8.936, "b": 12.524, "c": 4.385}, "sites": [["Y", "2a", 0, 0, 0], ["Pu", "2b", 0.5, 0, 0], ["Pu", "4f", 0.25, 0.25, 0.5], ["Te", "4h", 0.2445, 0, 0.5], ["Te", "4i", 0, 0.2471, 0]], "relaxed_in": "r²SCAN+rVV10", "starting_structure": "a calculated one from the Alexandria database"}, "values": {"magnetic_order": "ferrimagnetic", "kind_of_order_is_decided_in_this_method": false, "net_moment_μB_per_formula_unit": 5.83, "magnetisation_T": 0.28, "site_moments_μB": {"Pu1": 5.37, "Pu2": [5.31, -5.31]}, "spin_polarisation_at_fermi_level_percent": 20, "with_spin_orbit": {"sizes_of_spin_moments_μB": {"Pu": 5.11}, "net_spin_moment_μB_per_formula_unit": 5.69}, "without_it_on_the_same_k_points": {"sizes_of_spin_moments_μB": {"Pu": 5.33}, "net_spin_moment_μB_per_formula_unit": 5.89}, "list_of_orders": [{"order": "the ground state's order (spins opposed in none of the Pu1–Pu1 pairs at 4.43 Å, none of the Pu2–Pu2 pairs at 4.43 Å, half of the Pu1–Pu2 pairs at 4.43 Å, all of the Pu2–Pu2 pairs at 4.44 Å and all at 6.27 Å)", "energy_meV_per_magnetic_atom": -11.1}, {"order": "spins opposed in all of the Pu1–Pu1 pairs at 4.43 Å, all of the Pu2–Pu2 pairs at 4.43 Å, half of the Pu1–Pu2 pairs at 4.43 Å, none of the Pu2–Pu2 pairs at 4.44 Å and 2/3 at 6.27 Å", "energy_meV_per_magnetic_atom": -5.1}, {"order": "parallel spins", "energy_meV_per_magnetic_atom": 0}]}, "ground_state": {"method": "r²SCAN+rVV10", "program": "dft", "energy_above_hull_meV_per_atom": 0}, "notes_on_the_results": {"notes": ["By their coarse meshes of k-points, the list's energies can be several meV off.", "The magnetic order is undecided, since the lowest states are too close to rank with confidence. One of them has opposed spins and no net moment, and the values are for another. Spins are parallel out to 4.38 Å, and opposed in half of the Pu1–Pu2 pairs at 4.43 Å and in all of the Pu2–Pu2 pairs at 4.47 Å. The pairs that Te bridges at over 140° are Pu–Te–Pu at 6.26 Å (178 to 179°), all opposed.", "This is the lowest state found from ten collinear starts. The list's distances and energies, per Pu, are from rougher runs with fewer k-points, on the structure relaxed from parallel spins. With the two compared states relaxed and with the full k-points, this state lies 14.2 meV per Pu below parallel spins. The list leaves out further states, from +2.8 up.", "In its magnetic order, a distortion strains the crystal by up to 1.0%, which is averaged out in the structure that is given."]}}